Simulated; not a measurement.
{"reaction": "[Sc(H₂O)₇]³⁺ + SO₄²⁻ ⇌ [Sc(SO₄)(H₂O)₅]⁺ + 2 H₂O", "what": "Binding of SO₄²⁻, to give Sc(III) with 1 × sulfate, at a net charge of +1", "ligand": {"name": "sulfate", "as_a_neutral_molecule": "H₂SO₄", "SMILES_without_its_movable_protons,_and_with_its_donors_numbered": "[O-:1]S([O-:2])(=[O:3])=[O:4]"}, "about": "An equilibrium in water at 25 °C and infinite dilution, of the sort that decides what wet etches, cleans and polishes dissolve and keep in solution. A complex here has one central atom, and is given in its lowest form found, with whatever number of bound waters that has. Ions and ligands are crossed to fill series, so many of these species would really precipitate, polymerise or react further, or form too slowly to be seen, and none of that is considered.", "series": ["Binding of SO₄²⁻, to give M(III) with 1 × sulfate, at a net charge of +1", "Binding of L, with a charge of −2, to give Sc(III) with 1 × L, at a net charge of +1", "Binding of SO₄²⁻, to give Sc(III) with n × sulfate, at a net charge of +3 − 2n"], "method": {"solvent": "There are two models of the water, both inside a continuum. The fuller one gives each solute 12 explicit outer waters, beyond any that are bound to its centre. The other has no outer waters. The continuum has no hydrogen bonds, and hydrates small or highly charged ions too weakly, so without outer waters a reaction that neutralises charge is often too favourable by many powers of ten.", "structures": "The learned potential OrbMol-v2, with a cheap continuum and corrections from DFT, searched the number of bound waters, the donors, the protons' places, the shape and the conformation. The lowest forms were then relaxed in B3LYP-D4 by PySCF, in C-PCM water with SMD's radii, with def2-SVP on H to F, def2-TZVP on heavier atoms (less the main groups' f functions), and diffuse functions on N, chalcogens and halogens. They were ranked by their free energy in ωB97M-V, the main method, less 8 kJ/mol for each bound water, which is our estimate of its gain from outer waters. The lowest was given outer waters, as were any close second and any likely form with one or two more bound waters, which may last only among outer ones. The lowest of those was then taken, by that method and the potential's vibrations, or by DFT's own where those were in doubt. It's used in every method. The model with no outer waters uses the form from which that cluster was begun, which needn't be its own lowest. Except under its clusters, a species is described below as it is with no outer waters.", "outer_waters": "The learned potential searched about 250 arrangements of the outer waters on that form, and B3LYP-D4 relaxed the whole of the likeliest cluster in which the solute keeps its protons and ligands. Its vibrations are from one-sided differences of DFT's forces, less the potential's estimate of their anharmonic error. A solute X has the chemical potential of X(H₂O)₁₂, less that of (H₂O)₁₂ at a twelfth of the liquid's concentration. One minimum so stands for the liquid's many arrangements. Bound waters may come off as it relaxes, which leaves more than 12 outer ones, and those further ones are subtracted at water's own chemical potential. The solute's conformation isn't searched again among the waters, so it may keep an inner hydrogen bond that they would really open. A free ligand, or an ion with only water's ligands, usually has the mean of two or three independent searches. Any CCSD(T) value with outer waters is ωB97M-V's, plus what CCSD(T) changes in the reaction without them, in which each proton is for this counted as H₃O⁺ less H₂O. There is none if a species has another form among the waters.", "free_energies": "All methods share the terms for nuclear motion: a rigid rotor with B3LYP-D4's unscaled harmonic vibrations, from differences of its forces, with Grimme's free-rotor entropy for modes under about 100 cm⁻¹. Small imaginary wavenumbers, which waters' nearly free turns often give, count as real. The terms include the spin's multiplicity and the symmetry number, which for a complex and its clusters is that of its donors on the nearest ideal polyhedron, halved if it's chiral and its ligand isn't. A linear complex has the whole molecule's, if that is larger. Other forms, conformers and orbital degeneracy aren't counted. Solutes are at 1 mol/L, and water is the pure liquid.", "energies": "Final energies are single points by PySCF, in the def2-TZVPD basis with density fitting, in SMD's continuum of water at 25 °C, with SMD18's radii for Br and I and at least 2 Å for each metal. Elements past Kr have def2's scalar-relativistic core potentials, and there is no other relativity, no spin–orbit coupling and no counterpoise correction. The second continuum is C-PCM, with 1.2 times the van der Waals radii (1.32 Å for H, and at least 2.4 Å for metals) and no surface tensions. The values in a vacuum are on the same structures. There most ions with two or more negative charges don't bind their last electrons, which only the basis holds in. CCSD(T) is a composite estimate of its basis limit in a vacuum, with ωB97M-V's solvation energy added: Hartree–Fock in quadruple zeta, MP2's correlation extrapolated from triple and quadruple zeta (both by PySCF), and Psi4's DLPNO-CCSD(T) less its local MP2 in triple zeta, with its normal cut-offs, but for a tight one on pairs and looser ones on triples. The bases are jun-cc-pV(n+d)Z for H, B to F and Al to Cl, cc-pwCVnZ for the d block, and aug-cc-pwCVnZ less its highest diffuse shell for the heavier p block, with core potentials from Cu on. The d block's outer cores and the heavier p block's d shells are correlated, and other cores are frozen. On 14 small reactions of ours, the local approximation was 0.014 eV (0.6% of their mean size) from canonical CCSD(T) on average, and at most 0.04 eV (3%), and bound every complex a little too weakly. ωB97M-V was repeated in def2-QZVPPD, as a check of the basis. Psi4 repeated ωB97M-V as a second code, with PCMSolver's IEF-PCM on the same spheres, in the median of five tilings. It began from PySCF's orbitals in a small basis, and took from PySCF SMD's surface tensions and any core potentials' integrals.", "water": "With outer waters, a water molecule's chemical potential is the step from (H₂O)₁₂ to (H₂O)₁₃, by the means of about 16 searches of each. Without them, it's that of one molecule in the continuum, at 55.34 mol/L.", "properties": "Charges, spins and Wiberg's bond orders are of ωB97M-V's orbitals in SMD, in intrinsic atomic orbitals that are built on the free atoms' Hartree–Fock orbitals. The frontier levels are that calculation's too, where the lowest empty one is often a diffuse state, and the dipole is about the centre of mass.", "tests": "Of 464 species that were searched again with twice the starts, 13 came out over 14 kJ/mol lower with outer waters, which is 2.5 powers of ten in a constant, and 13 as much higher. The largest fall was 25 kJ/mol. Of 925 searches of outer waters on ions that had several, 1 ended over 25 kJ/mol above their middle one, or the lower of two. Such a stray is left out, but wouldn't be noticed in a complex with a ligand, which nearly always has only one. In 189 reactions with no outer waters, ωB97M-V/def2-QZVPPD was 2.9 kJ/mol from the main method on average (4.2% of their free energies' mean size). In 189 reactions with no outer waters, ωB97M-V by Psi4 was 0.9 kJ/mol from the main method on average (1.3% of their free energies' mean size).", "runs": "The runs below include those on rival forms, whose warnings needn't apply to the forms that are used."}, "doubts": ["Some of these results are doubtful; see the notes after them."], "results": [{"model": "with 12 outer waters", "equation": "[Sc(H₂O)₇]³⁺ + SO₄²⁻ ⇌ [Sc(SO₄)(H₂O)₅]⁺ + 2 H₂O", "known_error": "Against 553 binding constants that were measured, or follow from measured constants, ωB97M-V's values with 12 outer waters were 2.5 powers of ten off on average (50% of their mean size), with a mean error of +1.8. The other methods' average misses were: PBE0-D3(BJ) 3.3, r²SCAN-D4 2.9, CCSD(T) 2.5 (on 131). Between like-charged cases that differ only in the ion or the ligand, the 2741 changes were off by 67% of their measured mean size, and 92% of the 1754 of a power of ten or more had the right sign. Within one oxidation state, the 2708 changes were off by 67% of their measured mean size, and 92% of the 1736 of a power of ten or more had the right sign. The check of ωB97M-V, whose marks were 2 powers of ten, 50% and 85%, was missed. For the 270 with a ligand that we class, like this one, as binding by one donor, the mean error was +0.3, with a standard deviation of 1.9. For the 22 with this case's charges, the mean error was +1.6, with a standard deviation of 1.7. For the 7 with this ion, the mean error was +0.7, with a standard deviation of 2.4. For the 24 with this ligand, the mean error was +0.9, with a standard deviation of 1.7.", "scatter": "Independent searches of one solute's outer waters scatter by about 6 kJ/mol, which here is a standard deviation of about 1.4 in the value.", "log₁₀ K of binding": {"ωB97M-V": 6.6, "PBE0-D3(BJ)": 9.3, "r²SCAN-D4": 7.5, "CCSD(T)": 8.7}, "agreement": "The 4 methods agree in sign, and span 2.7, or 41% of ωB97M-V's value. They share the structures and the model of the water, whose errors aren't in that spread."}, {"model": "with no outer waters", "equation": "[Sc(H₂O)₇]³⁺ + SO₄²⁻ ⇌ [Sc(SO₄)(H₂O)₅]⁺ + 2 H₂O", "known_error": "Against 553 binding constants that were measured, or follow from measured constants, ωB97M-V's values with no outer waters were 9.3 powers of ten off on average (185% of their mean size), with a mean error of +9.3. The other methods' average misses were: PBE0-D3(BJ) 10.0, r²SCAN-D4 10.1, LC-ωPBE-D3(BJ) 10.4, CCSD(T) 9.1 (on 188). Between like-charged cases that differ only in the ion or the ligand, the 2741 changes were off by 121% of their measured mean size, and 93% of the 1754 of a power of ten or more had the right sign. Within one oxidation state, the 2708 changes were off by 120% of their measured mean size, and 93% of the 1736 of a power of ten or more had the right sign. The check of ωB97M-V, whose marks were 2 powers of ten, 50% and 85%, was missed. For the 270 with a ligand that we class, like this one, as binding by one donor, the mean error was +6.9, with a standard deviation of 5.1. For the 22 with this case's charges, the mean error was +14.4, with a standard deviation of 6.3. For the 7 with this ion, the mean error was +13.3, with a standard deviation of 3.9. For the 24 with this ligand, the mean error was +8.6, with a standard deviation of 3.5.", "log₁₀ K of binding": {"ωB97M-V": 18.3, "PBE0-D3(BJ)": 19.2, "r²SCAN-D4": 19.7, "LC-ωPBE-D3(BJ)": 18.9, "CCSD(T)": 20.4}, "agreement": "The 5 methods agree in sign, and span 2.1, or 11% of ωB97M-V's value. They share the structures and the model of the water, whose errors aren't in that spread.", "in_another_continuum": {"ωB97M-V in C-PCM": 29.6}, "repeats": {"ωB97M-V": 18.28, "ωB97M-V/def2-QZVPPD": 18.34, "ωB97M-V by Psi4": 17.87}}], "free_energy's_parts_kJ_per_mol": {"ωB97M-V energy in a vacuum": -2328.8, "ωB97M-V SMD solvation": 2247.4, "B3LYP-D4 nuclear motion, with spin and symmetry": -23.0, "total with no outer waters": -104.3, "ωB97M-V change to the model with outer waters": 66.7, "total with 12 outer waters": -37.6}, "species": [{"species": "[Sc(H₂O)₇]³⁺", "spin": "singlet", "coordination_number": 7, "shape": "capped octahedral", "bonds_to_the_centre": [{"donor": "H₂O", "B3LYP-D4_lengths_Å": [2.16, 2.173, 2.178, 2.189, 2.195, 2.199, 2.212], "ωB97M-V_bond_orders": [0.38, 0.36, 0.37, 0.35, 0.35, 0.35, 0.33]}], "ωB97M-V_charges_e": {"Sc": 1.55, "H₂O, on average": 0.21}, "most_positive_proton": {"on": "O", "ωB97M-V_charge_e": 0.447, "B3LYP-D4_bond_length_Å": 0.972}, "ωB97M-V_levels_eV": {"highest filled": -12.753, "lowest empty": 0.235}, "ωB97M-V_dipole_D": 4.63, "ωB97M-V_SMD_solvation_energy_kJ_per_mol": -1905.3, "CCSD_T1_diagnostic": 0.0109, "B3LYP-D4_zero_point_energy_kJ_per_mol": 456.4, "symmetry_number": 3, "searched": {"relaxations by the learned potential": 264, "constitutions ranked by DFT": 11, "forms that DFT began to relax": 6}, "other_forms": [{"form": "[Sc(H₂O)₈]³⁺", "spin": "singlet", "shape": "square antiprismatic", "donors": {"H₂O": 8}, "free_energy_above_it_with_no_outer_waters_kJ_per_mol": {"ωB97M-V": 6.5, "PBE0-D3(BJ)": 12.3, "r²SCAN-D4": 4.6, "LC-ωPBE-D3(BJ)": 13.4}}, {"form": "[Sc(H₂O)₆]³⁺", "spin": "singlet", "shape": "octahedral", "donors": {"H₂O": 6}, "free_energy_above_it_with_no_outer_waters_kJ_per_mol": {"ωB97M-V": -2.6, "PBE0-D3(BJ)": -6.2, "r²SCAN-D4": 3.5, "LC-ωPBE-D3(BJ)": -10.1}}], "forms_compared_with_outer_waters": {"about": "Each is from its own search, and as DFT left it. Their free energies are by ωB97M-V and the learned potential's vibrations, and are unsure by about 10 kJ/mol. ", "forms": [{"form": "[Sc(H₂O)₇]³⁺", "spin": "singlet", "shape": "capped trigonal prismatic", "donors": {"H₂O": 7}, "free_energy_kJ_per_mol": 0}, {"form": "[Sc(H₂O)₈]³⁺", "spin": "singlet", "shape": "square antiprismatic", "donors": {"H₂O": 8}, "free_energy_kJ_per_mol": 9}]}, "its_clusters_with_outer_waters": [{"hydrogen_bonds_given_to_the_outer_waters": 12, "hydrogen_bonds_taken_from_them": 1, "ωB97M-V_charge_on_them_e": 0.93, "B3LYP-D4_bonds_to_the_centre_Å": {"H₂O": [2.141, 2.158, 2.164, 2.188, 2.199, 2.228, 2.256]}, "ωB97M-V_chemical_potential_less_that_with_no_outer_waters_kJ_per_mol": -60.4}, {"hydrogen_bonds_given_to_the_outer_waters": 13, "hydrogen_bonds_taken_from_them": 3, "ωB97M-V_charge_on_them_e": 0.87, "B3LYP-D4_bonds_to_the_centre_Å": {"H₂O": [2.143, 2.181, 2.2, 2.211, 2.22, 2.227, 2.238]}, "ωB97M-V_chemical_potential_less_that_with_no_outer_waters_kJ_per_mol": -45.9}]}, {"species": "SO₄²⁻", "spin": "singlet", "ωB97M-V_most_negative_donor's_charge_e": -1.14, "ωB97M-V_levels_eV": {"highest filled": -9.054, "lowest empty": 1.174}, "ωB97M-V_dipole_D": 0.01, "ωB97M-V_SMD_solvation_energy_kJ_per_mol": -984.4, "CCSD_T1_diagnostic": 0.0166, "B3LYP-D4_zero_point_energy_kJ_per_mol": 39.5, "symmetry_number": 12, "searched": {"relaxations by the learned potential": 176, "constitutions ranked by DFT": 1, "forms that DFT began to relax": 1}, "its_clusters_with_outer_waters": [{"hydrogen_bonds_given_to_the_outer_waters": 0, "hydrogen_bonds_taken_from_them": 10, "ωB97M-V_charge_on_them_e": -0.57, "ωB97M-V_chemical_potential_less_that_with_no_outer_waters_kJ_per_mol": -30.4}, {"hydrogen_bonds_given_to_the_outer_waters": 0, "hydrogen_bonds_taken_from_them": 9, "ωB97M-V_charge_on_them_e": -0.55, "ωB97M-V_chemical_potential_less_that_with_no_outer_waters_kJ_per_mol": -24.2}, {"hydrogen_bonds_given_to_the_outer_waters": 0, "hydrogen_bonds_taken_from_them": 10, "ωB97M-V_charge_on_them_e": -0.57, "ωB97M-V_chemical_potential_less_that_with_no_outer_waters_kJ_per_mol": -30.1}]}, {"species": "[Sc(SO₄)(H₂O)₅]⁺", "spin": "singlet", "coordination_number": 7, "shape": "pentagonal bipyramidal", "opposite_each_other": ["H₂O and H₂O"], "bonds_to_the_centre": [{"donor": "sulfuryl O of SO₄", "B3LYP-D4_lengths_Å": [2.145, 2.146], "ωB97M-V_bond_orders": [0.44, 0.44]}, {"donor": "H₂O", "B3LYP-D4_lengths_Å": [2.166, 2.167, 2.202, 2.203, 2.223], "ωB97M-V_bond_orders": [0.36, 0.36, 0.34, 0.34, 0.32]}], "ωB97M-V_charges_e": {"Sc": 1.43, "SO₄": -1.42, "H₂O, on average": 0.2}, "most_positive_proton": {"on": "O", "ωB97M-V_charge_e": 0.447, "B3LYP-D4_bond_length_Å": 0.971}, "ωB97M-V_levels_eV": {"highest filled": -10.399, "lowest empty": 0.363}, "ωB97M-V_dipole_D": 30.63, "ωB97M-V_SMD_solvation_energy_kJ_per_mol": -580.6, "CCSD_T1_diagnostic": 0.0158, "B3LYP-D4_zero_point_energy_kJ_per_mol": 367.3, "symmetry_number": 2, "searched": {"relaxations by the learned potential": 220, "constitutions ranked by DFT": 28, "forms that DFT began to relax": 9}, "other_forms": [{"form": "[Sc(SO₄)(H₂O)₆]⁺", "spin": "singlet", "shape": "capped trigonal prismatic", "donors": {"sulfuryl O of SO₄": 1, "H₂O": 6}, "free_energy_above_it_with_no_outer_waters_kJ_per_mol": {"ωB97M-V": 16.1, "PBE0-D3(BJ)": 13.7, "r²SCAN-D4": 12.5, "LC-ωPBE-D3(BJ)": 18.7}}, {"form": "[Sc(SO₄)(H₂O)₇]⁺", "spin": "singlet", "shape": "square antiprismatic", "donors": {"sulfuryl O of SO₄": 1, "H₂O": 7}, "free_energy_above_it_with_no_outer_waters_kJ_per_mol": {"ωB97M-V": 27.9, "PBE0-D3(BJ)": 32.1, "r²SCAN-D4": 23.9, "LC-ωPBE-D3(BJ)": 37.4}}], "B3LYP-D4_harmonic_wavenumbers_cm⁻¹": "33 45 59 80 90 115 129 138 145 162 170 172 178 194 214 224 234 245 248 258 280 291 317 338 357 379 388 393 403 507 527 542 545 568 569 599 651 703 920 928 1128 1202 1563 1567 1570 1576 1610 3743 3744 3745 3747 3750 3822 3822 3824 3827 3828", "B3LYP-D4_atoms_Å": "Sc 0.000 0.000 0.000; O 0.493 0.773 -1.939; S -0.862 0.550 -2.608; O -1.604 -0.067 -1.425; O -0.748 -0.402 -3.702; O -1.463 1.816 -2.995; O 0.685 -0.518 2.050; O 1.062 -1.771 -0.654; O 1.832 1.195 0.260; O -1.503 -1.376 0.836; O -1.036 1.734 0.787; H 1.814 -1.717 -1.268; H 2.085 1.598 1.105; H -1.280 -2.066 1.481; H -0.718 2.215 1.569; H 1.581 -0.334 2.375; H 1.233 -2.519 -0.060; H -2.153 -1.759 0.225; H -2.006 1.773 0.806; H 0.089 -0.405 2.809; H 2.022 1.849 -0.432", "forms_compared_with_outer_waters": {"about": "Each is from its own search, and as DFT left it. Their free energies are by ωB97M-V and the learned potential's vibrations, and are unsure by about 10 kJ/mol. ", "forms": [{"form": "[Sc(SO₄)(H₂O)₅]⁺", "spin": "singlet", "shape": "pentagonal bipyramidal", "donors": {"sulfuryl O of SO₄": 2, "H₂O": 5}, "free_energy_kJ_per_mol": 0}, {"form": "[Sc(SO₄)(H₂O)₇]⁺", "spin": "singlet", "shape": "dodecahedral", "donors": {"sulfuryl O of SO₄": 1, "H₂O": 7}, "free_energy_kJ_per_mol": 2}]}, "its_clusters_with_outer_waters": [{"hydrogen_bonds_given_to_the_outer_waters": 8, "hydrogen_bonds_taken_from_them": 4, "ωB97M-V_charge_on_them_e": 0.53, "B3LYP-D4_bonds_to_the_centre_Å": {"sulfuryl O of SO₄": [2.202, 2.209], "H₂O": [2.106, 2.182, 2.189, 2.203, 2.216]}, "ωB97M-V_chemical_potential_less_that_with_no_outer_waters_kJ_per_mol": -32.7}], "the_first_cluster's_B3LYP-D4_atoms_Å": "Sc 0.000 0.000 0.000; O 0.198 0.829 -2.031; S -0.903 0.035 -2.718; O -1.386 -0.780 -1.533; O -0.370 -0.816 -3.767; O -1.954 0.937 -3.191; O 0.754 0.063 2.083; O 1.624 -1.255 -0.473; O 1.178 1.830 0.168; O -0.946 -1.772 0.905; O -1.683 1.231 0.666; H 2.475 -0.874 -0.841; H 1.430 2.122 1.056; H -0.979 -1.870 1.868; H -1.511 1.612 1.564; H 0.923 -0.774 2.588; H 1.844 -2.062 0.075; H -1.817 -2.091 0.551; H -2.559 0.759 0.758; H 0.201 0.640 2.663; H 0.942 2.646 -0.365; O -3.956 -0.093 1.109; H -3.879 -0.935 0.593; H -4.803 0.307 0.862; O 0.445 3.913 -1.294; H 0.498 4.771 -0.848; H -0.525 3.720 -1.379; O -2.167 3.119 -1.394; H -2.171 2.451 -2.112; H -2.085 2.567 -0.587; O 3.826 -0.195 -1.505; H 4.329 0.276 -0.824; H 3.463 0.514 -2.096; O 3.187 -2.118 5.275; H 3.612 -1.246 5.310; H 3.912 -2.734 5.085; O 2.578 1.605 -3.134; H 1.678 1.396 -2.793; H 2.721 2.535 -2.901; O -1.107 1.645 3.272; H -1.847 1.062 3.589; H -1.079 2.417 3.855; O -4.562 -4.604 -0.961; H -5.458 -4.645 -0.589; H -4.122 -5.400 -0.623; O 1.237 -2.246 3.385; H 1.935 -2.201 4.089; H 0.464 -2.658 3.801; O -3.145 -0.060 3.763; H -3.487 -0.154 2.843; H -2.840 -0.945 4.012; O -3.285 -2.283 -0.297; H -2.878 -1.910 -1.102; H -3.734 -3.129 -0.544; O 2.077 -3.381 1.040; H 3.011 -3.626 1.123; H 1.812 -3.051 1.933"}], "notes_on_the_results": {"doubts": ["[Sc(H₂O)₇]³⁺: Psi4's energy in water changes by 0.06 eV on another tiling of its cavity."]}, "run_times": ["a search by a learned potential (OrbMol-v2, with a cheap continuum), with single points by B3LYP-D4 in C-PCM water in PySCF, 3 runs (3 to 28 atoms): 18 to 490 s each on 8 vCPUs (AMD EPYC).", "relaxation of the likeliest forms by B3LYP-D4 in C-PCM water, in PySCF (28 atoms): 614 s on 8 vCPUs (AMD EPYC).", "a search by a learned potential (OrbMol-v2, with a cheap continuum), with single points and forces by B3LYP-D4 in C-PCM water in PySCF (28 atoms): 324 s on 8 vCPUs (AMD EPYC).", "relaxation of the likeliest forms by B3LYP-D4 in C-PCM water, in PySCF, 2 runs (3 to 5 atoms): 17 to 28 s each on 4 vCPUs (AMD EPYC).", "vibrations by B3LYP-D4 in C-PCM water, in PySCF, 2 runs (3 to 5 atoms): 5 to 33 s each on 4 vCPUs (AMD EPYC).", "def2-TZVPD single points in PySCF, in four functionals in SMD water, and in ωB97M-V also in C-PCM and a vacuum, 9 runs (3 to 25 atoms): 11 to 1,602 s each on 4 vCPUs (AMD EPYC, Intel Xeon).", "vibrations by B3LYP-D4 in C-PCM water, in PySCF, 6 runs (19 to 27 atoms): 213 to 1,415 s each on 16 vCPUs (AMD EPYC).", "a search of outer waters by a learned potential (OrbMol-v2, with a cheap continuum), 9 runs (41 to 63 atoms): 677 to 1,556 s each on 32 vCPUs (AMD EPYC, Intel Xeon).", "relaxation with outer waters by B3LYP-D4 in C-PCM water, in PySCF, 8 runs (41 to 61 atoms): 546 to 2,520 s each on 16 vCPUs (AMD EPYC, Intel Xeon).", "def2-TZVPD single points in PySCF, in three functionals in SMD water, 6 runs (57 to 63 atoms): 650 to 1,239 s each on 32 vCPUs (AMD EPYC, Intel Xeon).", "vibrations with outer waters by B3LYP-D4 in C-PCM water, in PySCF, 10 runs (41 to 58 atoms): 1,433 to 3,000 s each on 32 vCPUs (AMD EPYC, Intel Xeon).", "def2-TZVPD single points in PySCF, in three functionals in SMD water, 3 runs (41 atoms): 486 to 652 s each on 16 vCPUs (AMD EPYC).", "a search by a learned potential (OrbMol-v2, with a cheap continuum), with single points and forces by B3LYP-D4 in C-PCM water in PySCF (27 atoms): 715 s on 16 vCPUs (AMD EPYC).", "relaxation of the likeliest forms by B3LYP-D4 in C-PCM water, in PySCF (27 atoms): 836 s on 16 vCPUs (AMD EPYC).", "def2-TZVPD single points in PySCF, in four functionals in SMD water, and in ωB97M-V also in C-PCM and a vacuum (27 atoms): 723 s on 8 vCPUs (Intel Xeon).", "relaxation with outer waters by B3LYP-D4 in C-PCM water, in PySCF (63 atoms): 746 s on 32 vCPUs (AMD EPYC).", "ωB97M-V/def2-QZVPPD single point in SMD water, in PySCF (22 atoms): 209 s on 8 vCPUs (Intel Xeon).", "ωB97M-V/def2-QZVPPD single point in SMD water, in PySCF, 2 runs (3 to 5 atoms): 8 to 41 s each on 4 vCPUs (AMD EPYC).", "ωB97M-V/def2-QZVPPD single point in SMD water, in PySCF (21 atoms): 210 s on 16 vCPUs (Intel Xeon)."]}